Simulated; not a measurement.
{"formula": "BaGd2PdO5", "space_group": "P4/mbm", "property": "surface energy and band edges", "of": {"face": "(1 0 0)", "termination": "Gd, with 2 O at 0.21 Å beneath it as cut"}, "method": {"name": "r²SCAN on a slab, with HSE06 for the band edges that are marked so", "program": "dft", "known_error": "Magnets with a gap are untested, and on ten faces of other crystals ionisation energies were on average 0.8 eV too low in r²SCAN and 0.4 eV off in HSE06, and up to 1.7 and 1.1 too low."}, "notes": ["The slab was started in the crystal's magnetic order, and no other was tried at the face.", "The band edges are the crystal's own, and leave out the face's states in the gap.", "The moments are sizes, for each element's outermost atoms, however deep those lie. Each is within a sphere whose radius is about 0.4 of its atom's shortest bond, so a change in that bond at the face changes the value by that alone.", "The cut breaks 15.4 Gd–O (2.25 to 2.44 Å) and 10.3 Ba–O (2.96 Å) bonds per nm², for the two new faces together.", "The slab's atoms weren't shaken in DFT, so any distortion that orders the orbitals at the face may have been missed. In our tests with a U on six faces whose ions have a choice of orbitals, shaking lowered two surface energies, by 12 and 23%.", "The slab is bare and stoichiometric. A learned potential (PET-OMat, with Tb for Gd) chose its cut and starting positions, from which r²SCAN relaxed it, with its middle held. A reconstruction may have been missed.", "The remaining notes are on the crystal's structure and ground state.", "The gap in r²SCAN is typically 20 to 30% too narrow, by our tests.", "r²SCAN can choose the wrong magnetic order, or give one to a crystal that really has none."], "structure": {"cell": {"a": 6.608, "c": 5.882}, "sites": [["Ba", "2a", 0, 0, 0], ["Gd", "4h", 0.1736, 0.6736, 0.5], ["Pd", "2d", 0, 0.5, 0], ["O", "2b", 0, 0, 0.5], ["O", "8k", 0.3586, 0.8586, 0.2548]], "relaxed_in": "r²SCAN", "starting_structure": "a measured one from the Crystallography Open Database", "slab": {"atoms": 108, "thickness_A": 19.8, "surface_cell": {"a": 6.61, "b": 11.76, "gamma": 90.0}}}, "values": {"surface_energy_J_per_m2": 1.57, "ionisation_energy_eV": 3.98, "electron_affinity_eV": 1.45, "ionisation_energy_hse06_eV": 4.65, "electron_affinity_hse06_eV": 0.7, "gap_at_face_eV": 2.38, "filled_surface_states_above_valence_top_eV": 0.16, "tensile_surface_stress_averaged_over_directions_N_per_m": 0.4, "outer_atoms_move_out_from_slab_middle_A": {"Gd": -0.27}, "moment_within_spheres_of_topmost_atoms_μB": {"Gd": 6.82}, "their_moment_within_spheres_in_the_crystal_μB": {"Gd": 6.84}}, "ground_state": {"method": "r²SCAN", "program": "dft", "energy_above_hull_meV_per_atom": 0, "magnetic_order": "antiferromagnetic"}, "run_times": {"this_property": ["The learned potential PET-OMat, first guess at the structure, which DFT may not use (18 atoms): 8 s on 4 vCPUs (Intel Xeon).", "The learned potential PET-OMat, screening and relaxations of candidate slabs, 3 runs (at most 96 atoms): from 83 s (1 face) to 6.4 min (13 faces) on 16 vCPUs (AMD EPYC), summing to 10 min.", "r²SCAN relaxation in a fixed cell, 6 runs (spin-polarised, cell with vacuum): from 67 s (54 atoms, 6 k-points, 7 steps) to 8.1 min (108 atoms, 6 k-points, 14 steps) on 16 vCPUs (AMD EPYC), summing to 20 min.", "r²SCAN single point, 12 runs (spin-polarised): from 14 s (36 atoms, 32 k-points) to 3.5 min (90 atoms, 12 k-points, cell with vacuum) on 16 vCPUs (AMD EPYC), summing to 20 min.", "r²SCAN single point, 2 runs (18 atoms, spin-polarised): 28 s (80 k-points) and 33 s (72 k-points) on 4 vCPUs (AMD EPYC).", "r²SCAN single point with band energies, 3 runs (spin-polarised, cell with vacuum): from 5.5 min (54 atoms, 25 k-points, bands at 20 k-points) to 7.9 min (108 atoms, 8 k-points, bands at 14 k-points) on 16 vCPUs (AMD EPYC), summing to 20 min.", "r²SCAN single point with band energies (18 atoms, 36 k-points, bands at 1 k-point, spin-polarised): 28 s on 4 vCPUs (AMD EPYC).", "HSE06 single point with band energies (18 atoms, 36 k-points, bands at 8 k-points, spin-polarised): 50 s on 16 vCPUs (AMD EPYC).", "HSE06 single point, 3 runs (spin-polarised, cell with vacuum): from 2.6 min (54 atoms, 4 k-points) to 5.1 min (72 atoms, 4 k-points) on 16 vCPUs (AMD EPYC), summing to 12 min.", "Together these used 22 vCPU-hours.", "These runs were for 3 cuts of its faces together."]}}